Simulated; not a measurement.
{"formula": "CrAl6", "space_group": "Cmcm", "property": "magnetic moments under pressure", "method": {"name": "r²SCAN, from cells of slightly less and more volume with the shape and atoms relaxed, at 0 K", "program": "dft", "known_error": "In our tests of r²SCAN on three strongly magnetic metals, the net moment's fall with pressure was within 12% of the measured one in two of them, but three times too small in YFe₂, and in 29 crystals whose d ln m/d ln V was 1 or more, another meta-GGA found no magnetic order in half, and typically differed by a factor of two in the rest."}, "notes": ["The remaining notes are on the crystal's structure and ground state.", "r²SCAN puts the magnetic metals Cr, Fe and Co too low in energy beside many of their compounds, so one that has been made can seem unstable, most of all where that element is among its competing phases.", "r²SCAN can give a metal moments that are too large, or that the real one lacks, and can choose the wrong order."], "caution": "The crystal's structure or ground state is in some doubt; see the notes after the results.", "values": {"log_moment_slope_with_log_volume": 3.52, "hydrostatic_bulk_modulus_GPa": 91.2}, "structure": {"cell": {"a": 7.583, "b": 6.488, "c": 8.941}, "sites": [["Cr", "4c", 0, 0.0404, 0.25], ["Al", "8e", 0.1733, 0, 0], ["Al", "8f", 0, 0.363, 0.1012], ["Al", "8g", 0.1852, 0.712, 0.25]], "relaxed_in": "r²SCAN", "starting_structure": "a calculated one, made by putting other elements into a structure from the Materials Project or the Crystallography Open Database and relaxing it with the learned potential PET-OMat"}, "ground_state": {"method": "r²SCAN", "program": "dft", "energy_above_hull_meV_per_atom": 80, "magnetic_order": "antiferromagnetic"}, "notes_on_the_results": {"notes": ["With 2% less and more volume (steps of 0.02 in ln V), and the shape and atoms relaxed, in the same magnetic order, the pressure changes by +1.91 and −1.74 GPa, which is a bulk modulus of 91.2 GPa. Each 1% of volume changes a by 0.29%, b by 0.31% and c by 0.40%.", "The integral of the spin density's size, which is 0.36 μB per atom, changes by −7.06% when squeezed and by +7.02% when stretched, so d ln m/d ln V is 3.52.", "The remaining notes are on the crystal's structure and ground state.", "Against the structure on which the magnetic orders were first compared, the lowest one's relaxation strains the crystal by up to 1.2%."]}, "run_times": {"this_property": ["r²SCAN relaxation in a fixed cell, 6 runs (28 atoms, 200 k-points, spin-polarised): from 22 s (3 steps) to 40 s (1 step) on 16 vCPUs, summing to 3.0 min."]}}